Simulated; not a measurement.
{"property": "capture of carriers at a defect's level", "host": "wurtzite AlN", "formula": "AlN", "space_group": "P6_3mc", "defect": "Ca on a site of Al next to a vacancy of Al", "symbol": "Ca_Al–v_Al", "level": "(+2/+1)", "series": ["Capture at the levels of Ca_Al–v_Al in wurtzite AlN", "Capture at the (+2/+1) level of Ca_Al in wurtzite AlN, alone and with a neighbouring defect", "Capture at the (+2/+1) level of v_Al in wurtzite AlN, alone and with a neighbouring defect"], "method": "Every value is calculated by DFT, and not measured, in our plane-wave PAW DFT code. Each is under its method's name: the screened hybrid HSE06; DD-r²SCAN, which is r²SCAN with a share of 1/ε∞ = 0.236 of unscreened exact exchange; the middle-range hybrid HISS; or plain r²SCAN, whose gap is too narrow. The cell has 160 sites, on r²SCAN's lattice, with one mean-value k-point and smooth cutoffs centred on 480 eV (HSE06 and HISS) and 510 eV (DD-r²SCAN and r²SCAN). Each charge's start came from a search of many sites, shapes and spins in r²SCAN and HSE06, on an earlier build. HSE06 relaxed those starts. To find two states that a downhill path joins, one charge's structure is then given the other charge and relaxed. Each method relaxed both states at those spins, and followed each along the line through the minima, with closed shells kept unpolarised. Lower electronic states were searched for at both minima's structures, and not at the other points. The points take a looser SCF tolerance than the default, which moved a test's energy by under 0.2 meV. Where the carrier leaves its orbital on the defect, the difference of the two curves is extended as a straight line. Levels have Kumagai and Oba's correction (Phys. Rev. B 89, 195205), and count from that method's own band edges. The ions beyond the cell are added, as a second vibration that a point charge displaces, to the relaxation energies, Huang–Rhys factors, light, barriers and cross-sections. Cross-sections follow Alkauskas, Yan and Van de Walle (Phys. Rev. B 90, 075202), on each method's anharmonic curves. All take HSE06's electron–phonon coupling with the bands within 26 meV of the edge, uncorrected for the cell's charge, and a point charge's Sommerfeld factor at HSE06's harmonic mean mass. That analysis is by our own code. There is no spin–orbit coupling, dispersion term, vibrational entropy or narrowing of the gap by vibrations.", "lab_check": {"result": "This kind missed most of the marks that were set before it was compared with measurements. Only its levels passed. The figures are HSE06's, mostly for Si, Ge and GaN, and no gate oxide or silicon nitride was checked.", "levels": "Passed in HSE06 and DD-r²SCAN, and missed in the other two. 55 of 57 were found, and missed by 0.13 eV on average (10% of the gap), and by up to 0.67. DD-r²SCAN's missed by 0.13, HISS's by 0.18 and r²SCAN's by 0.28. Differences within a host missed by 0.14 eV, which is 90% of their mean size, though those over 0.2 eV had the right sign in 93% of pairs. The only three in oxides (Ga₂O₃ and ZnO) were all about 0.4 eV too shallow (34 to 71% of their depth). HSE06's gaps of GaN and AlN are 8% too narrow, and the other hybrids' 5 to 16% too wide. Oxides' gaps may be further off.", "relaxation_energies": "Missed. 20 were too large by 0.17 eV on average (53% of the measured mean), as an offset and not a factor, and the other hybrids' were larger still. In GaN about 0.07 eV of that comes from how the measured ones are defined. Changes within a host were good to 28%, and those over 0.1 eV had the right sign in 96% of pairs. Ten phonon energies were 37% too low, largely as they leave out the ions beyond the cell.", "light": "Missed. All 16 energies were too low, by 0.45 eV on average (17%; DD-r²SCAN's missed by 12% and HISS's by 11%) and by up to 1.3 in ZnO, though changes over 0.2 eV within a host all had the right sign. Ten widths in GaN were within 11% on average, but their order was unreliable.", "cross_sections": "Missed badly. 30 of 44 got a value. The 16 that release under three times their relaxation energy were off by a median factor of 10, and by up to 10⁵. The other 14 were off by a median factor of about 6,000, and by up to 10¹⁰ or more, nearly all too low, as were all 7 at attractive centres.", "barriers": "Missed. The cross-sections' own had a value for only 11, which missed by 0.02 eV on average, or as much as their size. Of the 16 classical barriers on the curves, 8 were under 0.1 eV, and the rest were 0.12 to 2.3 eV. So a high barrier or a small cross-section here doesn't show that the real capture is slow."}, "known_error": "A random sample, of 69 levels of 25 defects, was repeated in HSE06 in a cell about twice as large, at one k-point. In gaps over 2 eV the levels moved by 0.3% of the gap on average, the relaxation energies by 1.5% of their mean and the barriers by 5% of theirs. In narrower gaps those were 1.3%, 7% and 27%, the last mostly in a few cases. Cross-sections typically moved under twofold, but at worst by over 10⁵ (in Ge). By the later, fuller set of those repeats, about one in nine distances between the minima, and one in seven Huang–Rhys factors, moved by 10% or more. Searching 26 crossings in all coordinates changed their barriers by about 20% of their mean, and lowered 5 by over 0.1 eV. In a small cell, VASP's HSE06 repeated 172 sums of the two relaxation energies to 0.3% of their mean in the wider gaps, and to 0.5% in the narrower. In one more it ended in another electronic state, and was 55% higher. A barrier that rests on an extended curve is rough. Searching 61 defects again, with three times the random moves, found a lower state at 7 of their 183 stable charges (4%).", "definitions": "Q is the mass-weighted distance along the straight line from the higher charge's minimum (x = 0) to the lower's (x = 1). A charge's relaxation energy is its energy at the other's structure above its own minimum. Its phonon energy is from the cell's curvature along Q about that minimum, and its Huang–Rhys factor counts the phonons in its relaxation. A barrier on the curves is the least classical energy at which the two states meet, with the carrier at its band's edge. Tunnelling or a crossing off the line can make a real activation energy far lower, and a repulsive centre's field adds to it. Marcus's is (released − λ)²/4λ, for the mean relaxation energy λ, where the two are within twofold. A capture is inverted if it releases more than the final charge's relaxation energy. Light's energies are vertical ones, between the level and that band's edge. They're given where they lie in the gap and both charges keep the carrier on the defect, and don't show that it glows. A width is at half height, for a Gaussian. It takes one vibration along the line for all those in the cell, and so is narrower than they would give wherever soft and stiff ones both take part. A cross-section is for direct capture by many phonons alone, into one final structure, and is the coefficient over √(3kT/m), with the density-of-states mass. It leaves out capture through excited or hydrogen-like states, other vibrations, Auger capture and light, so a real one can be far larger. The carrier is taken to be in its band, though many oxides trap holes by themselves. A host's atom between the sites, with an empty site beside it, has sometimes just swung aside by about 1 Å, with its bonds whole. A small v is a vacancy.", "notes_with_values_in_HSE06_unless_they_name_another_method": ["Some of these results are doubtful; see the notes after them."], "band_gap_eV": {"HSE06": 5.59, "DD-r²SCAN": 6.65, "HISS": 6.62, "r²SCAN": 4.91}, "level_above_valence_band_eV": {"HSE06": 0.7, "DD-r²SCAN": 1.28, "HISS": 1.24, "r²SCAN": 0.13}, "distance_between_the_minima_u½Å": {"HSE06": 1.39, "DD-r²SCAN": 1.39, "HISS": 1.37, "r²SCAN": 1.22}, "longest_move_of_an_atom_Å": {"HSE06": 0.16, "DD-r²SCAN": 0.14, "HISS": 0.13, "r²SCAN": 0.13}, "part_of_each_relaxation_energy_from_ions_beyond_the_cell_eV": 0.2, "states": [{"charge": 2, "net_spin_μB": 2, "structure_in_HSE06": "One N lies between the sites, with 1 N at 1.25 Å and 2 Al at 2.05 Å. One N lies between the sites, with 1 N at 1.25 Å, 2 Al at 2.10 to 2.14 Å and 1 Ca at 2.50 Å. One Ca lies 0.42 Å from a 4-fold site of Al, with 5 N at 2.20 to 2.87 Å. A 4-fold site of N is empty, 2.23 Å from the N, 1.04 Å from the N and 1.48 Å from the Ca. A 4-fold site of N is empty, 1.03 Å from the N, 2.22 Å from the N and 4.39 Å from the Ca. A 4-fold site of Al is empty, 1.65 Å from the N, 1.64 Å from the N and 2.76 Å from the Ca.", "relaxation_energy_eV": {"HSE06": 0.78, "DD-r²SCAN": 0.86, "HISS": 0.9, "r²SCAN": 0.54}, "phonon_energy_meV": {"HSE06": 51, "DD-r²SCAN": 53, "HISS": 56, "r²SCAN": 46}, "Huang_Rhys_factor": {"HSE06": 13.0, "DD-r²SCAN": 14.0, "HISS": 14.0, "r²SCAN": 9.3}}, {"charge": 1, "net_spin_μB": 1, "structure_in_HSE06": "One N lies between the sites, with 1 N at 1.25 Å and 2 Al at 2.03 to 2.04 Å. One N lies between the sites, with 1 N at 1.25 Å, 2 Al at 2.09 to 2.10 Å and 1 Ca at 2.49 Å. One Ca lies 0.45 Å from a 4-fold site of Al, with 5 N at 2.21 to 2.94 Å. A 4-fold site of N is empty, 2.24 Å from the N, 1.06 Å from the N and 1.45 Å from the Ca. A 4-fold site of N is empty, 1.05 Å from the N, 2.23 Å from the N and 4.34 Å from the Ca. A 4-fold site of Al is empty, 1.68 Å from the N, 1.68 Å from the N and 2.69 Å from the Ca.", "relaxation_energy_eV": {"HSE06": 0.69, "DD-r²SCAN": 0.82, "HISS": 0.89, "r²SCAN": 0.56}, "phonon_energy_meV": {"HSE06": 50, "DD-r²SCAN": 54, "HISS": 57, "r²SCAN": 45}, "Huang_Rhys_factor": {"HSE06": 12.0, "DD-r²SCAN": 13.0, "HISS": 14.0, "r²SCAN": 9.7}}], "electron_capture": {"reaction": "Ca_Al–v_Al(+2) + e⁻ → Ca_Al–v_Al(+1)", "centre": "attractive", "energy_released_eV": {"HSE06": 4.89, "DD-r²SCAN": 5.37, "HISS": 5.38, "r²SCAN": 4.78}, "barrier_rests_on_an_extended_curve_in": "HSE06, DD-r²SCAN, HISS and r²SCAN", "barrier_on_the_curves_eV": {"HSE06": "over 2.5", "DD-r²SCAN": "over 2.5", "HISS": "over 2.5", "r²SCAN": "over 2.5"}, "Marcus's_barrier_eV": {"HSE06": "over 2.5", "DD-r²SCAN": "over 2.5", "HISS": "over 2.5", "r²SCAN": "over 2.5"}, "emitted_light_eV": {"HSE06": 4.2, "DD-r²SCAN": 4.55, "HISS": 4.49, "r²SCAN": 4.22}, "its_width_at_0_K_eV": {"HSE06": 0.46, "DD-r²SCAN": 0.51, "HISS": 0.56, "r²SCAN": 0.46}, "absorbed_light_that_frees_the_carrier_eV": {"DD-r²SCAN": 6.22, "HISS": 6.28}, "doubts_on_the_cross_section": "In HSE06 the capture releases over three times its relaxation energy, where one vibration gives far too little, and other routes usually take over. An attractive centre often captures much faster through its hydrogen-like states.", "direct_multiphonon_cross_section_at_300_K_cm²": {"HSE06": "under 1e-24", "DD-r²SCAN": "under 1e-24", "HISS": "under 1e-24", "r²SCAN": "under 1e-24"}, "in_HSE06": {"coupling_eV_per_u½Å": 0.017, "coupling_taken_at": "Ca_Al–v_Al(+1)", "Sommerfeld_factor_at_300_K": 22.0}}, "hole_capture": {"reaction": "Ca_Al–v_Al(+1) + h⁺ → Ca_Al–v_Al(+2)", "centre": "repulsive", "energy_released_eV": {"HSE06": 0.7, "DD-r²SCAN": 1.28, "HISS": 1.24, "r²SCAN": 0.13}, "barrier_on_the_curves_eV": {"HSE06": 0.0, "DD-r²SCAN": 0.05, "HISS": 0.03, "r²SCAN": 0.08}, "Marcus's_barrier_eV": {"HSE06": 0.0, "DD-r²SCAN": 0.06, "HISS": 0.03, "r²SCAN": 0.08}, "emitted_light_eV": {"DD-r²SCAN": 0.42, "HISS": 0.33}, "absorbed_light_that_frees_the_carrier_eV": {"HSE06": 1.39, "DD-r²SCAN": 2.1, "HISS": 2.13, "r²SCAN": 0.69}, "direct_multiphonon_cross_section_at_300_K_cm²": {"HSE06": 4.1e-18, "DD-r²SCAN": 1.6e-18, "HISS": 2.3e-18, "r²SCAN": 2e-19}, "its_range_among_the_hybrids_in_decades": 0.4, "in_HSE06": {"coupling_eV_per_u½Å": 0.028, "coupling_taken_at": "Ca_Al–v_Al(+2)", "Sommerfeld_factor_at_300_K": 0.0011, "coefficient_at_300_K_cm³_per_s": 3.8e-11, "cross_section_cm²": {"150 K": 5.6e-19, "450 K": 9.2e-18}, "its_activation_energy_near_300_K_eV": 0.06}}, "agreement_between_methods": {"the_level_lies": {"in the gap's lower half": "HSE06, DD-r²SCAN, HISS and r²SCAN"}, "the_lower_barrier_on_the_curves_is": {"the hole's": "HSE06, DD-r²SCAN, HISS and r²SCAN"}, "the_electron's_capture_is": {"inverted": "HSE06, DD-r²SCAN, HISS and r²SCAN"}, "the_hole's_capture_is": {"not inverted": "HSE06 and r²SCAN", "inverted": "DD-r²SCAN and HISS"}, "range_of_λ_among_the_hybrids_as_percent_of_its_mean": 20}, "atoms_in_HSE06": {"orbital_that_takes_the_carrier": "By Löwdin's projections at x = 0.5 and one k-point, which can make like atoms differ, it has 60% on N4 (mostly p) and 10% on N3 (mostly p), and 5% on the half of the atoms that is furthest from the defect.", "bonds_and_near_distances_that_change_most_Å_from_+2_to_+1": ["N3–N4 3.521 → 3.373", "N1–N4 3.359 → 3.252", "N2–N4 3.350 → 3.244", "N8–Ca1 2.868 → 2.938", "Al8–N4 1.893 → 1.824", "Al6–N4 1.897 → 1.829", "Al7–N4 1.877 → 1.818", "N6–Ca1 2.239 → 2.282", "N9–Al6 1.897 → 1.936"], "shortest_distances_between_a_vacancy's_neighbours_Å": ["N–N 1.25 → 1.25 (3.11 in the perfect crystal)", "N–N 3.35 → 3.24 (3.07 in the perfect crystal)", "N–N 3.36 → 3.25 (3.07 in the perfect crystal)", "N–N 3.34 → 3.36 (3.11 in the perfect crystal)", "N–N 3.35 → 3.37 (3.11 in the perfect crystal)", "N–N 3.52 → 3.37 (3.07 in the perfect crystal)"], "columns": "atom | place at x = 0, in Å from the defect's middle | move to x = 1, in Å | moments at x = 0 and 1, in μB | Bader charges likewise", "nearest_atoms": ["N1 | -1.09 -0.51 -0.37 | 0.01 -0.02 -0.03 | 0.01 0.00 | -0.86 -0.86", "N2 | 0.16 -0.50 -0.36 | 0.00 -0.03 -0.03 | 0.01 0.00 | -0.90 -0.91", "Ca1 | 2.29 0.59 0.35 | -0.06 0.02 0.06 | 0.01 0.00 | 1.48 1.48", "Al1 | -1.93 -2.13 0.56 | 0.01 0.01 0.01 | 0.00 0.00 | 2.47 2.46", "Al2 | -1.94 -0.13 -2.19 | 0.00 -0.01 0.00 | 0.00 0.00 | 2.47 2.47", "Al3 | 0.99 -2.19 0.57 | -0.01 0.00 0.01 | 0.00 0.00 | 2.45 2.45", "Al4 | 1.00 -0.15 -2.30 | 0.00 -0.01 0.01 | 0.00 0.00 | 2.46 2.46", "N3 | -0.44 2.78 -0.18 | 0.00 -0.01 0.01 | 0.73 0.70 | -1.75 -1.78", "N4 | -0.45 0.73 2.69 | 0.02 0.01 -0.16 | 0.71 0.06 | -1.77 -2.37", "N5 | 2.64 2.71 -0.14 | 0.00 0.00 0.00 | 0.00 0.00 | -2.38 -2.38", "N6 | 4.31 -0.26 -0.13 | -0.03 0.01 0.01 | 0.00 0.00 | -2.39 -2.40", "N7 | 2.62 0.72 2.58 | 0.01 0.00 0.04 | 0.00 0.00 | -2.39 -2.39", "Al5 | -3.88 0.94 0.65 | 0.01 0.00 0.01 | 0.00 0.00 | 2.43 2.43", "N8 | 2.62 0.73 -2.49 | -0.01 0.00 -0.01 | 0.00 0.00 | -2.47 -2.48", "N9 | 1.08 -1.96 2.41 | 0.00 0.00 0.00 | 0.00 0.00 | -2.48 -2.48", "Al6 | 1.14 -0.20 3.12 | -0.08 0.06 -0.02 | 0.03 0.00 | 2.48 2.48", "Al7 | -2.05 -0.19 3.04 | 0.10 0.06 -0.04 | 0.03 0.00 | 2.49 2.48", "Al8 | -0.44 2.59 3.04 | 0.01 -0.09 -0.03 | 0.03 0.00 | 2.48 2.48", "N10 | -2.02 -0.16 4.92 | -0.01 0.00 -0.01 | 0.04 0.00 | -2.45 -2.48", "N11 | -0.46 2.54 4.93 | 0.00 0.02 0.00 | 0.04 0.00 | -2.45 -2.48", "N12 | 1.08 -0.19 4.99 | 0.01 -0.01 0.00 | 0.04 0.00 | -2.46 -2.49"]}, "curves_in_HSE06": {"columns": "x | Q in u½Å | the cell's energy in eV above its own minimum, of Ca_Al–v_Al(+2) | of Ca_Al–v_Al(+1). Brackets mark a point that the curve leaves out, as one charge's electrons are changing their state there or before it, and a dash one that wasn't obtained.", "points": ["-2.12 | -2.94 | 2.592 | –", "-1.54 | -2.15 | 1.395 | –", "-1.01 | -1.40 | 0.598 | (1.560)", "-0.49 | -0.68 | 0.141 | 0.931", "0.00 | 0.00 | 0.000 | 0.490", "0.25 | 0.35 | 0.037 | 0.294", "0.50 | 0.69 | 0.148 | 0.136", "0.75 | 1.04 | 0.331 | 0.035", "1.00 | 1.39 | 0.582 | 0.000", "1.50 | 2.09 | (1.105) | 0.148", "2.01 | 2.79 | – | 0.604", "2.53 | 3.52 | – | 1.401", "3.08 | 4.28 | – | 2.599"]}, "host_crystal": {"primitive_cell_Å": ["3.1071 0.0000 0.0000", "-1.5536 2.6908 0.0000", "0.0000 0.0000 4.9789"], "supercell_matrix": [[-4, 0, 0], [1, -2, 2], [2, 5, 0]], "nearest_image_Å": 12.4, "means_over_directions_in_r²SCAN": {"optical_permittivity": 4.24, "static_permittivity": 8.23, "mean_longitudinal_optical_phonon_meV": 113}, "masses_of_one_band_and_valley_in_HSE06": {"electron": {"density_of_states": 0.3, "harmonic_mean": 0.3}, "hole": {"density_of_states": 1.6, "harmonic_mean": 0.64}}}, "notes_on_the_results": {"notes_with_values_in_HSE06_unless_they_name_another_method": ["The search for starts, in HSE06 or r²SCAN, met a state well under its own lowest Ca_Al–v_Al(+2), at this charge or another, in which the host had rearranged further or another defect had formed. That state wasn't taken as a start.", "The search for starts, in HSE06 or r²SCAN, met a state well under its own lowest Ca_Al–v_Al(+1), at this charge or another, in which the host had rearranged further or another defect had formed. That state wasn't taken as a start.", "In HSE06 the carrier moves to other atoms on the way to the conduction band, and the curves follow it. Its first orbital might give a lower barrier."]}, "run_times": ["HSE06 relaxation and search for lower electronic states in our DFT code, 3 runs (159 atoms): 18 to 33 s each on one H100.", "HSE06 in our DFT code: both charges' relaxations, the points of both curves, and the searches for lower electronic states (159 atoms): 125 s on one H100.", "HSE06 relaxation of the perfect supercell, and band edges in the primitive cell, in our DFT code (160 atoms): 16 s on one H200.", "HSE06 electron–phonon couplings with the band edges in our DFT code (159 atoms): 115 s on one H100.", "DD-r²SCAN in our DFT code: both charges' relaxations, the points of both curves, and the searches for lower electronic states (159 atoms): 237 s on one H100.", "DD-r²SCAN relaxation of the perfect supercell, and band edges in the primitive cell, in our DFT code (160 atoms): 17 s on one H200.", "HISS in our DFT code: both charges' relaxations, the points of both curves, and the searches for lower electronic states (159 atoms): 192 s on one H100.", "HISS relaxation of the perfect supercell, and band edges in the primitive cell, in our DFT code (160 atoms): 34 s on one H200.", "r²SCAN in our DFT code: both charges' relaxations, the points of both curves, and the searches for lower electronic states (159 atoms): 752 s on 32 vCPUs (AMD EPYC 9755).", "r²SCAN relaxation of the perfect supercell, and band edges in the primitive cell, in our DFT code (160 atoms): 12 s on one H200."]}